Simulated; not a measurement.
{"formula": "Sb", "space_group": "Im-3m", "property": "phonon-limited electrical resistivity", "method": {"name": "An attempt at harmonic phonons and their coupling to the electrons by linear response in r²SCAN, without spin–orbit coupling", "program": "dft", "known_error": "In our tests, several metals that have been made had an imaginary phonon in PBEsol, and of the 48 that didn't, three had one in r²SCAN."}, "notes": ["The second relaxation and the linear response have no dispersion forces."], "caution": "The crystal's structure or ground state is in some doubt; see the notes after the results.", "structure": {"cell": {"a": 3.757}, "sites": [["Sb", "2a", 0, 0, 0]], "relaxed_in": "r²SCAN+rVV10", "starting_structure": "a calculated one from the Materials Project"}, "values": {"resistivity_300K_microohm_cm": null}, "ground_state": {"method": "r²SCAN+rVV10", "program": "dft", "energy_above_hull_meV_per_atom": 319, "magnetic_order": "none"}, "notes_on_the_results": {"notes": ["No value is given. In r²SCAN it has an imaginary harmonic phonon, of 6.5i meV at q = (0.4, 0.4, 0) in the reciprocal axes of the cell that is given. The crystal may distort, or be held by its atoms' own motion, or the functional may be wrong. In that phonon, Sb has 100% of the atoms' mean square displacement. Of the mean square motion between Sb and its nearest neighbours (Sb), 33% is along the bonds and the rest across them. For the linear response, the crystal was first relaxed again in r²SCAN, where its volume is 1.5% larger.", "The remaining notes are on the crystal's structure and ground state.", "Another structure of this formula, a measured one (COD 9009655) in space group R-3m, whose strongest bonds, judged by their lengths, form layers, lies 319 meV per atom below the crystal."]}, "run_times": {"this_property": ["r²SCAN single point (1 atom, 7×7×7 k-mesh): 6 s on 4 vCPUs (AMD EPYC 7571).", "r²SCAN relaxation, 2 runs (1 atom): 3 s (15×15×15 k-mesh, 5 steps) and 7 s (20×20×20 k-mesh, 4 steps) on 4 vCPUs.", "r²SCAN DFPT electron–phonon coupling with its ground state, Boltzmann resistivity and Eliashberg equations, stopped early after an imaginary phonon (1 atom, 15×15×15 k-mesh, 5×5×5 q-mesh): 50 s on 16 vCPUs (AMD EPYC).", "Together these used 14 vCPU-minutes."]}}